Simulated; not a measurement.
{"formula": "Cs2HgSiTe4", "space_group": "I-42m", "property": "spin–orbit splittings at the band edges", "method": {"name": "r²SCAN with spin–orbit coupling", "program": "dft", "known_error": "In our tests on 11 semiconductors with no atom heavier than tellurium, r²SCAN's split-off energies were typically 5% under the measured ones (in Carrier and Wei, arXiv:cond-mat/0403409), while its gaps are usually too narrow, and its spin splittings have had only one test against measurement (Sakano et al., arXiv:1205.3005)."}, "notes": ["The bands, and so the gap, were made self-consistent with spin–orbit coupling, with no atom moved.", "Coordinates of k are in the reciprocal axes of the conventional cell.", "The remaining notes are on the crystal's structure and ground state.", "Without spin–orbit coupling, a narrow gap in r²SCAN+rVV10 of a compound of Sb, Te, Hg or Tl can be too wide as well as too narrow.", "With spin–orbit coupling a gap in r²SCAN+rVV10 is usually too narrow, so it needn't be nearer the real one than the gap without."], "structure": {"cell": {"a": 9.019, "c": 7.376}, "sites": [["Cs", "4c", 0, 0.5, 0], ["Hg", "2a", 0, 0, 0], ["Si", "2b", 0, 0, 0.5], ["Te", "8i", 0.1556, 0.1556, 0.283]], "relaxed_in": "r²SCAN+rVV10", "starting_structure": "a calculated one, made by putting other elements into a structure from the Materials Project or the Crystallography Open Database and relaxing it with the learned potential PET-OMat"}, "values": {"r²SCAN_gap_without_the_coupling_eV": 1.21, "r²SCAN_gap_with_the_coupling_eV": 0.96, "valence_top_at": "Γ", "conduction_bottom_at": "zone-boundary point k = (1, 0, 0)", "valence_spin_splitting_meV": 0, "valence_spin_splitting_coefficient_α_eV_Å": "under 0.05", "conduction_spin_splitting_meV": 0, "conduction_spin_splitting_coefficient_α_eV_Å": 0.1}, "ground_state": {"method": "r²SCAN+rVV10", "program": "dft", "energy_above_hull_meV_per_atom": 6, "magnetic_order": "none"}, "notes_on_the_results": {"notes": ["Without the coupling, neither edge is a threefold level that lies clear of the other bands, so no split-off energy is given.", "Spins at the valence edge: the band's two branches lie within 1 meV of each other. Near Γ they have no splitting that is linear in k, or one with a coefficient under 0.05 eV Å. The fit gives about 0.018, which is too small to be resolved here.", "Spins at the conduction edge: the band's two branches lie within 1 meV of each other. Near the zone-boundary point k = (1, 0, 0) they part by 2αk, with a linear coefficient α of 0.10 eV Å across [0 0 1] and next to nothing along it. The spins turn the opposite way to k as k goes round the point, in Dresselhaus's pattern. Their component along any one axis makes up at most 50% of their squared length, with each direction of k weighted by its splitting squared. Rashba's pattern makes up 0% of the spins' squared length, with the same weights."]}, "run_times": {"this_property": ["r²SCAN single point, 2 runs (8 atoms): 9 s (3×3×3 k-mesh) and 16 s (5×5×5 k-mesh) on 4 vCPUs (Intel Xeon).", "r²SCAN single point with band energies, 2 runs (8 atoms, 3×3×3 k-mesh): 10 s (bands at 6 k-points) and 19 s (bands at 37 k-points) on 4 vCPUs (Intel Xeon).", "r²SCAN+SOC single point with band energies (8 atoms, 3×3×3 k-mesh, with a search for the band edges over many further k-points): 25 s on 16 vCPUs (Intel Xeon).", "Together these used 10 vCPU-minutes."]}}